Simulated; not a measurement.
{"formula": "Ca2CuTeO6", "space_group": "P2_1/c", "property": "orbital make-up of the electronic states", "method": {"name": "r²SCAN+U (U = 3 eV on Cu), with Löwdin's projections of the states", "program": "our DFT code", "known_error": "In our tests on eleven compounds of Cr to Ni, VASP's U, which acts on other orbitals than our DFT code's, gave the d states 1 to 9 points more of the valence edge, in one made the lowest empty state another band's, and moved the d states' centre up by up to 0.4 eV and the anion's p down by up to 0.6 in the five where those were compared, while another choice of orbitals often changes a share by 10 to 60% of itself."}, "notes": ["Our DFT code projects the states on free atoms' orbitals, made orthogonal by Löwdin's method, and our own script averages over energy, so counts and shares are approximate.", "A shell's centre is the mean energy of the middle 80% of its filled states, over all its element's atoms, and its marks are the means around their 10% and 90% points. Its count includes its share of the bonds, so a formally empty shell has one too.", "What a shell has below the lowest energy that is counted, as in the 2s bands of N, O and F, is left out, so its count can be short.", "Energies are from the valence-band top, and states are counted down to −12 eV, or −17 for Te 5s. A shell may have gaps between its marks, so its centre is a mean and needn't be a level. Weight in a distant band can pull a mark far out, and the centre too.", "The U lowers the filled states of the shell that it acts on and raises the empty ones, so these figures depend on its size.", "The shares of the highest filled and the lowest empty state are means over any states that are degenerate with them. Those within 0.3 eV can differ, since a flatter band nearby can outweigh that state.", "The rest of the states lies in shells that aren't named, such as most elements' outer s, or in no orbital, as between the atoms. Most metals' empty p shells aren't projected on, so their neighbours' counts and shares take in part of that weight.", "The empty d shell of Ca is projected on for the shares, and not for the counts.", "The d shell of Ca is wide enough to take in part of the neighbours' states, so its weight in the filled states can be too high.", "These states are calculated without spin–orbit coupling, which would split Te 5p.", "The remaining notes are on the crystal's structure and ground state.", "In our tests on ten oxides and oxychlorides of divalent Cu, the gap in r²SCAN with a U missed measured ones by 0.4 eV on average, and was from 1.0 too narrow to 0.4 too wide.", "r²SCAN+U can choose the wrong magnetic order, or give one to a crystal that really has none."], "caution": "The crystal's structure or ground state is in some doubt; see the notes after the results.", "structure": {"cell": {"a": 5.521, "b": 5.715, "c": 9.267, "beta": 126.46}, "sites": [["Ca", "4e", 0.2587, 0.0579, 0.7498], ["Cu", "2a", 0, 0, 0], ["Te", "2d", 0.5, 0, 0.5], ["O", "4e", 0.1548, 0.0344, 0.2496], ["O", "4e", 0.2599, 0.6818, 0.0457], ["O", "4e", 0.3713, 0.2182, 0.0498]], "relaxed_in": "r²SCAN+U (U = 3 eV on Cu)", "starting_structure": "a calculated one from the Alexandria database"}, "values": {"filled_shells": {"Cu 3d": {"electrons_per_atom": 9.2, "centre_eV": -3.46, "lower_mark_eV": -5.2, "upper_mark_eV": -1.2}, "Te 5s": {"electrons_per_atom": 0.7, "centre_eV": -9.39, "lower_mark_eV": -9.7, "upper_mark_eV": -7.7}, "Te 5p": {"electrons_per_atom": 1.2, "centre_eV": -5.4, "lower_mark_eV": -6.3, "upper_mark_eV": -3.0}, "O 2p": {"electrons_per_atom": 5.2, "centre_eV": -2.29, "lower_mark_eV": -5.5, "upper_mark_eV": -0.6}}, "shares_within_0.3_eV_of_the_valence_band_top_percent": {"O 2p": 71, "Cu 3d": 24, "Ca 3d": 1, "the rest": 3}, "shares_within_0.3_eV_of_the_conduction_band_bottom_percent": {"Cu 3d": 67, "O 2p": 22, "Te 5s": 2, "Te 5p": 1, "Ca 3d": 1, "the rest": 7}, "shares_of_the_highest_filled_state_percent": {"O 2p": 64, "Cu 3d": 32, "Ca 3d": 1, "the rest": 3}, "shares_of_the_lowest_empty_state_percent": {"Cu 3d": 64, "O 2p": 21, "Te 5s": 4, "Te 5p": 1, "Ca 3d": 1, "the rest": 9}}, "ground_state": {"method": "r²SCAN+U", "program": "our DFT code", "energy_above_hull_meV_per_atom": 20, "magnetic_order": "antiferromagnetic"}, "notes_on_the_results": {"notes": ["The remaining notes are on the crystal's structure and ground state.", "The electrons with a U may settle in several states, and this is the lowest that a search found in this cell."]}, "run_times": {"this_property": ["Our DFT code, r²SCAN+U single point with density of states, 2 runs (20 atoms, 100 k-points, 800-point k-mesh for the density of states, spin-polarised): 2.0 to 2.2 min each on 16 vCPUs (AMD EPYC).", "Of these, the runs added for the analysis of the shells (methods run: r²SCAN+U) used 35 vCPU-minutes.", "Of these, the runs added for the analysis of the band edges (methods run: r²SCAN+U) used 33 vCPU-minutes.", "A calculation may also rest on runs that weren't added for it."]}}